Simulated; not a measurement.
{"formula": "Hf3In", "space_group": "Pm-3m", "property": "orbital make-up of the electronic states", "method": {"name": "r²SCAN, with Löwdin's projections of the states", "program": "our DFT code", "known_error": "In our tests on 61 crystals, our DFT code and VASP agreed within 0.05 eV on a centre and 1 point on a share nine times in ten, but another choice of orbitals often changes a share by 10 to 60% of itself, and typically moves a centre by 0.1 eV, or by 0.3 for an early metal's d and 0.7 for a metal's p."}, "notes": ["Our DFT code projects the states on free atoms' orbitals, made orthogonal by Löwdin's method, and our own script averages over energy, so counts and shares are approximate.", "A shell's centre is the mean energy of the middle 80% of its filled states, over all its element's atoms, and its marks are the means around their 10% and 90% points. Its count includes its share of the bonds, so a formally empty shell has one too.", "Energies are from the Fermi level, and states are counted down to −17 eV. A shell may have gaps between its marks, so its centre is a mean and needn't be a level. Weight in a distant band can pull a mark far out, and the centre too.", "Densities of states are of both spins, and are converged to about 5%, except beside narrow peaks and in dips. Those at the Fermi level are averaged over about 0.1 eV, so beside a steep edge they take in its tail.", "The rest of the states lies in shells that aren't named, such as most elements' outer s, or in no orbital, as between the atoms. Most metals' empty p shells aren't projected on, so their neighbours' counts and shares take in part of that weight.", "These states are calculated without spin–orbit coupling, which would split Hf 5d and In 5p."], "values": {"filled_shells": {"Hf 5d": {"electrons_per_atom": 3.1, "centre_eV": -1.61, "lower_mark_eV": -4.3, "upper_mark_eV": -0.3}, "In 5s": {"electrons_per_atom": 1.0, "centre_eV": -6.58, "lower_mark_eV": -7.9, "upper_mark_eV": -4.1}, "In 5p": {"electrons_per_atom": 2.5, "centre_eV": -2.77, "lower_mark_eV": -5.1, "upper_mark_eV": -1.2}}, "states_at_the_fermi_level_per_eV_per_atom": 0.74, "mean_states_per_eV_per_atom_in_ranges_from_the_fermi_level": {"−1.5 to 0 eV": 0.85, "−0.3 to 0 eV": 0.87, "0 to 0.3 eV": 0.59, "0 to 1.5 eV": 0.84}, "shares_at_the_fermi_level_percent": {"Hf 5d": 81, "In 5p": 8, "In 5s": 1, "the rest": 10}, "states_at_the_fermi_level_per_eV_per_atom_of_its_element": {"Hf 5d": 0.8, "In 5s": 0.017, "In 5p": 0.22}}, "structure": {"cell": {"a": 4.413}, "sites": [["Hf", "3c", 0, 0.5, 0.5], ["In", "1a", 0, 0, 0]], "relaxed_in": "r²SCAN", "starting_structure": "a calculated one from the Alexandria database"}, "ground_state": {"method": "r²SCAN", "program": "our DFT code", "energy_above_hull_meV_per_atom": 0, "magnetic_order": "none"}, "notes_on_the_results": {"notes": ["Within 1.5 eV of the Fermi level the density of states, per eV and atom and averaged over about 0.1 eV, is highest (1.48) at +0.60 eV. It stays above half of that from +0.38 to +1.13 eV. Within 1.5 eV of the Fermi level it is lowest (0.13) at the upper end of that range."]}, "run_times": {"this_property": ["Our DFT code, r²SCAN single point with density of states (4 atoms, 8×8×8 k-mesh, 15×15×15 k-mesh for the density of states): 17 s on 4 vCPUs (AMD EPYC)."]}}